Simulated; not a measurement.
{"formula": "CsNa2Au3Sb2", "space_group": "R-3m", "property": "electric field gradients and quadrupole couplings", "method": {"name": "r²SCAN+rVV10", "program": "dft", "known_error": "These runs use's own PAW data, which differ from the ground state's."}, "notes": ["The gradients are for atoms at rest. Vzz is the tensor's principal value of largest size. A coupling is the size of eQVzz/h, for the isotope's tabulated quadrupole moment Q (Stone, IAEA, INDC(NDS)-0833, 2021).", "Spin–orbit coupling is left out, which can move the gradients at and beside Au and Sb. In our tests it moved some heavy elements' by next to nothing, and Bi's in Bi₂Se₃ by over half.", "The remaining notes are on the crystal's structure and ground state.", "The ground state's two gaps alone don't show whether spin–orbit coupling has inverted the bands.", "Without spin–orbit coupling, a narrow gap in r²SCAN+rVV10 of a compound of Sb, Te, Hg or Tl can be too wide as well as too narrow.", "With spin–orbit coupling a gap in r²SCAN+rVV10 is usually too narrow, unless the bands are inverted, so it needn't be nearer the real one than the gap without."], "values": {"sites": {"Cs": {"Vzz_1e21_V_per_m2": -2.19, "asymmetry": 0.0, "isotope": "133Cs", "quadrupole_coupling_size_MHz": 0.182, "highest_NQR_line_MHz": 0.039}, "Na": {"Vzz_1e21_V_per_m2": 0.7, "asymmetry": 0.0, "isotope": "23Na", "quadrupole_coupling_size_MHz": 1.77, "highest_NQR_line_MHz": 0.886}, "Au": {"Vzz_1e21_V_per_m2": -33.5, "asymmetry": 0.12, "Vzz_axis": "towards a neighbouring Sb", "isotope": "197Au", "quadrupole_coupling_size_MHz": 443, "highest_NQR_line_MHz": 222}, "Sb": {"Vzz_1e21_V_per_m2": 5.28, "asymmetry": 0.0, "isotope": "121Sb", "quadrupole_coupling_size_MHz": 69.4, "highest_NQR_line_MHz": 20.8}}}, "structure": {"cell": {"a": 5.943, "c": 21.795}, "sites": [["Cs", "3a", 0, 0, 0], ["Na", "6c", 0, 0, 0.4246], ["Au", "9d", 0.5, 0, 0.5], ["Sb", "6c", 0, 0, 0.2616]], "relaxed_in": "r²SCAN+rVV10", "starting_structure": "a calculated one, made by putting other elements into a structure from the Materials Project or the Crystallography Open Database and relaxing it with the learned potential PET-OMat"}, "ground_state": {"method": "r²SCAN+rVV10", "program": "dft", "energy_above_hull_meV_per_atom": 16, "magnetic_order": "none"}, "notes_on_the_results": {"notes": ["Among the atoms of Au, Vzz lies along 3 different directions.", "By Löwdin's projections in the DFT code, Au's d orbitals hold 9.76 electrons, and dxy + dx²−y² − (dxz + dyz)/2 − dz² is +0.11, with z along the axis of Vzz. These counts move charge from anions to cations, so they compare only between sites with like neighbours, and to about 0.03 electron. A positive imbalance makes Vzz more positive, but uneven p orbitals, which aren't counted, often outweigh it.", "The gradient at Au is less sure than the known error says. Those of linear gold(I) were 11 to 38% too small, and those of square-planar gold(III) up to 1.9 mm/s off, most of all where the measured one is near zero."]}, "run_times": {"this_property": ["r²SCAN+rVV10 single point with electric field gradients (8 atoms, 196 k-points): 28 s on 4 vCPUs (Intel Xeon).", "r²SCAN+rVV10 single point (8 atoms, 196 k-points): 39 s on 4 vCPUs (Intel Xeon).", "Together these used 4.5 vCPU-minutes."]}}